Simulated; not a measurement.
{"formula": "Y2Au5Ga3", "space_group": "Cmc2_1", "property": "plasma frequency and Fermi velocity", "method": {"name": "r²SCAN", "program": "The DFT code and BoltzTraP2 26.3.1", "known_error": "In our tests on 28 metals, its plasma frequencies missed the measured ones by 13% in the median and were mostly too high, most of all in the magnets Fe and FeSn, at 1.7 and 2.6 times the measured."}, "notes": ["BoltzTraP2 interpolated the bands from 704 irreducible k-points. The sums over the Fermi surface are at 300 K, without spin–orbit coupling. The plasma frequency is Drude's, unscreened. All electrons are taken to have one mean free path λ, which isn't calculated. Correlations that make electrons heavier are left out."], "structure": {"cell": {"a": 4.447, "b": 24.501, "c": 7.069}, "sites": [["Y", "4a", 0, 0.0184, 0], ["Y", "4a", 0, 0.3248, 0.011], ["Au", "4a", 0, 0.1059, 0.3052], ["Au", "4a", 0, 0.1987, 0.8284], ["Au", "4a", 0, 0.2172, 0.2394], ["Au", "4a", 0, 0.3807, 0.5171], ["Au", "4a", 0, 0.4502, 0.1962], ["Ga", "4a", 0, 0.1031, 0.6829], ["Ga", "4a", 0, 0.2742, 0.5415], ["Ga", "4a", 0, 0.4485, 0.8087]], "relaxed_in": "r²SCAN", "starting_structure": "a calculated one from the Alexandria database"}, "values": {"plasma_frequency_eV": 3.36, "rms_fermi_velocity_1e5_m_per_s": 4.5, "resistivity_times_mean_free_path_1e-16_ohm_m2": 21.4, "lowest_plasma_frequency_eV": 2.34, "highest_plasma_frequency_eV": 4.13, "resistivity_times_mean_free_path_along_best_axis_1e-16_ohm_m2": 14.5, "resistivity_times_mean_free_path_along_worst_axis_1e-16_ohm_m2": 41.5}, "ground_state": {"method": "r²SCAN", "program": "dft", "energy_above_hull_meV_per_atom": 16, "magnetic_order": "none"}, "notes_on_the_results": {"notes": ["The plasma frequency is 4.13 eV along a, 3.36 along c and 2.34 along b, with a root mean square of 3.36. On their own k-mesh, these sums have 0.41 states per eV and atom at the Fermi level.", "The resistivity times λ is 14.5 × 10⁻¹⁶ Ω m² along a, 21.1 along c and 41.5 along b, with a harmonic mean of 21.4."]}, "run_times": {"this_property": ["r²SCAN single point with band energies, 8 runs (20 atoms, 120 k-points): from 59 s (bands at 62 k-points) to 4.3 min (bands at 352 k-points) on 16 vCPUs, summing to 19 min.", "BoltzTraP2, band interpolation and Boltzmann transport, 4 runs (20 atoms, 12 bands): from 3 s (62 irreducible k-points) to 6 s (704 irreducible k-points) on 4 vCPUs (Intel Xeon), summing to 16 s.", "Together these used 5.0 vCPU-hours."]}}